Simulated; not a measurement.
{"series": "Permittivity and gap: rutile TiO₂ with n times 2 Al for Ti and 1 O vacancy, in the lowest arrangement found, as a (110) film strained 50% of the way to the lattice of RuO₂", "what_changes": "the share", "about": "These values are gathered from the members' own records, and the series may have further members that aren't given here. A pair of members is compared in the methods that have both. The methods disagree on it if two put it in opposite orders, each by more than any stated margin, and it's otherwise too close to tell if one is within that margin. Signs are counted likewise. A percentage is null where the mean size is within the margin. Agreement between methods doesn't show that they're right.", "quantities": [{"quantity": "1000 over the static permittivity normal to the film", "methods_and_checks": [{"for": ["n = 0"], "about": "DFT in VASP at 0 K, in small ordered cells, from structures that the learned potential PET-MAD proposed. Each functional has its own relaxations. A ferroelectric cell's permittivity is that of one frozen domain. So a dopant or strain that makes it more polar can lower it here, and yet raise it at room temperature, by bringing the Curie point nearer. No such permittivity has a check against measurements. Of the checks against measurements that bear on such cells, r²SCAN+rVV10 passed 1 and missed 3, as the members' records say. Undoped rutile TiO₂ is much too soft here. Its permittivity in r²SCAN+rVV10 is about 270 along a and 440 along c, against a measured 90 and 167 at room temperature, and 115 and 251 at 4 K (Samara and Peercy). So it probably turns polar too readily with strain or dopants. In PBEsol even the stress-free crystal distorts, by its vibration at (½, ½, ¼), which the real one doesn't."}, {"for": ["n = 1 in 16 formula units, Ti₁₄Al₂O₃₁", "n = 1 in 8 formula units, Ti₆Al₂O₁₅"], "about": "DFT in VASP at 0 K, in small ordered cells, from structures that the learned potential PET-MAD proposed. Each functional has its own relaxations. A ferroelectric cell's permittivity is that of one frozen domain. So a dopant or strain that makes it more polar can lower it here, and yet raise it at room temperature, by bringing the Curie point nearer. No such permittivity has a check against measurements. Of the checks against measurements that bear on such cells, r²SCAN+rVV10 passed 1 and missed 4, as the members' records say. It missed the check of changes with doping and alloying. A doped cell is one arrangement in one shape of cell, either of which can decide the sign of a change. Undoped rutile TiO₂ is much too soft here. Its permittivity in r²SCAN+rVV10 is about 270 along a and 440 along c, against a measured 90 and 167 at room temperature, and 115 and 251 at 4 K (Samara and Peercy). So it probably turns polar too readily with strain or dopants. In PBEsol even the stress-free crystal distorts, by its vibration at (½, ½, ¼), which the real one doesn't."}], "members": [{"member": "n = 0", "note": "By formal charges, its ions' shifts give a polarisation in µC/cm² of 12.8 in r²SCAN+rVV10, 21.7 in PBEsol and 7 in the LDA. Its own record lists a doubt.", "r²SCAN+rVV10": 2.4, "PBEsol": 4.0, "LDA": 2.6}, {"member": "n = 1 in 16 formula units, Ti₁₄Al₂O₃₁", "note": "By formal charges, its ions' shifts give a polarisation in µC/cm² of 13.8 in r²SCAN+rVV10, 16.7 in PBEsol and 12.9 in the LDA. Its own record lists a doubt.", "r²SCAN+rVV10": 10.5, "PBEsol": 11.5, "LDA": 11.3}, {"member": "n = 1 in 8 formula units, Ti₆Al₂O₁₅", "note": "As the cell repeats, its added Al atoms form endless sheets of sites under 4.7 Å apart. By formal charges, its ions' shifts give a polarisation in µC/cm² of 13.7 in r²SCAN+rVV10, 15.1 in PBEsol and 12.9 in the LDA. Since the film keeps the shear of its dopants' order, lengths in its plane differ by up to 1.5% in r²SCAN+rVV10 from those of an unsheared film on that electrode, whose permittivity could differ by tens of percent. Its own record lists a doubt.", "r²SCAN+rVV10": 31.6, "PBEsol": 33.4, "LDA": 29.3}], "agreement": {"margin": 0.4, "all methods": {"on_each_member's_sign": {"agree": 3, "disagree": 0}, "on_each_pair's_order": {"agree": 3, "disagree": 0}}, "PBEsol against r²SCAN+rVV10": {"on_each_member's_sign": {"agree": 3, "disagree": 0}, "on_each_pair's_order": {"agree": 3, "disagree": 0}, "mean_difference": 1.47, "mean_absolute_difference_as_percent_of_the_mean_size": 9.9, "mean_absolute_difference_in_changes_between_members_as_percent_of_their_mean_size": 2.7}, "LDA against r²SCAN+rVV10": {"on_each_member's_sign": {"agree": 3, "disagree": 0}, "on_each_pair's_order": {"agree": 3, "disagree": 0}, "mean_difference": -0.433, "mean_absolute_difference_as_percent_of_the_mean_size": 7.4, "mean_absolute_difference_in_changes_between_members_as_percent_of_their_mean_size": 10.6}}}, {"quantity": "1000 over the mean static permittivity", "methods_and_checks": [{"for": ["n = 0"], "about": "DFT in VASP at 0 K, in small ordered cells, from structures that the learned potential PET-MAD proposed. Each functional has its own relaxations. A ferroelectric cell's permittivity is that of one frozen domain. So a dopant or strain that makes it more polar can lower it here, and yet raise it at room temperature, by bringing the Curie point nearer. No such permittivity has a check against measurements. Of the checks against measurements that bear on such cells, r²SCAN+rVV10 passed 1 and missed 3, as the members' records say. Undoped rutile TiO₂ is much too soft here. Its permittivity in r²SCAN+rVV10 is about 270 along a and 440 along c, against a measured 90 and 167 at room temperature, and 115 and 251 at 4 K (Samara and Peercy). So it probably turns polar too readily with strain or dopants. In PBEsol even the stress-free crystal distorts, by its vibration at (½, ½, ¼), which the real one doesn't."}, {"for": ["n = 1 in 16 formula units, Ti₁₄Al₂O₃₁", "n = 1 in 8 formula units, Ti₆Al₂O₁₅"], "about": "DFT in VASP at 0 K, in small ordered cells, from structures that the learned potential PET-MAD proposed. Each functional has its own relaxations. A ferroelectric cell's permittivity is that of one frozen domain. So a dopant or strain that makes it more polar can lower it here, and yet raise it at room temperature, by bringing the Curie point nearer. No such permittivity has a check against measurements. Of the checks against measurements that bear on such cells, r²SCAN+rVV10 passed 1 and missed 4, as the members' records say. It missed the check of changes with doping and alloying. A doped cell is one arrangement in one shape of cell, either of which can decide the sign of a change. Undoped rutile TiO₂ is much too soft here. Its permittivity in r²SCAN+rVV10 is about 270 along a and 440 along c, against a measured 90 and 167 at room temperature, and 115 and 251 at 4 K (Samara and Peercy). So it probably turns polar too readily with strain or dopants. In PBEsol even the stress-free crystal distorts, by its vibration at (½, ½, ¼), which the real one doesn't."}], "members": [{"member": "n = 0", "note": "By formal charges, its ions' shifts give a polarisation in µC/cm² of 12.8 in r²SCAN+rVV10, 21.7 in PBEsol and 7 in the LDA. Its own record lists a doubt.", "r²SCAN+rVV10": 2.7, "PBEsol": 5.2, "LDA": 1.6}, {"member": "n = 1 in 16 formula units, Ti₁₄Al₂O₃₁", "note": "By formal charges, its ions' shifts give a polarisation in µC/cm² of 13.8 in r²SCAN+rVV10, 16.7 in PBEsol and 12.9 in the LDA. Its own record lists a doubt.", "r²SCAN+rVV10": 10.6, "PBEsol": 12.3, "LDA": 9.8}, {"member": "n = 1 in 8 formula units, Ti₆Al₂O₁₅", "note": "As the cell repeats, its added Al atoms form endless sheets of sites under 4.7 Å apart. By formal charges, its ions' shifts give a polarisation in µC/cm² of 13.7 in r²SCAN+rVV10, 15.1 in PBEsol and 12.9 in the LDA. Since the film keeps the shear of its dopants' order, lengths in its plane differ by up to 1.5% in r²SCAN+rVV10 from those of an unsheared film on that electrode, whose permittivity could differ by tens of percent. Its own record lists a doubt.", "r²SCAN+rVV10": 19.7, "PBEsol": 18.9, "LDA": 19.1}], "agreement": {"margin": 0.4, "all methods": {"on_each_member's_sign": {"agree": 3, "disagree": 0}, "on_each_pair's_order": {"agree": 3, "disagree": 0}}, "PBEsol against r²SCAN+rVV10": {"on_each_member's_sign": {"agree": 3, "disagree": 0}, "on_each_pair's_order": {"agree": 3, "disagree": 0}, "mean_difference": 1.13, "mean_absolute_difference_as_percent_of_the_mean_size": 15.2, "mean_absolute_difference_in_changes_between_members_as_percent_of_their_mean_size": 19.4}, "LDA against r²SCAN+rVV10": {"on_each_member's_sign": {"agree": 3, "disagree": 0}, "on_each_pair's_order": {"agree": 3, "disagree": 0}, "mean_difference": -0.833, "mean_absolute_difference_as_percent_of_the_mean_size": 7.6, "mean_absolute_difference_in_changes_between_members_as_percent_of_their_mean_size": 2.9}}}, {"quantity": "the permittivity between fields of ±1 MV/cm normal to the film", "methods_and_checks": [{"for": ["n = 0"], "about": "DFT in VASP at 0 K, in small ordered cells, from structures that the learned potential PET-MAD proposed. Each functional has its own relaxations. Of the checks against measurements that bear on such cells, r²SCAN+rVV10 passed none and missed 1, as the members' records say."}, {"for": ["n = 1 in 16 formula units, Ti₁₄Al₂O₃₁", "n = 1 in 8 formula units, Ti₆Al₂O₁₅"], "about": "DFT in VASP at 0 K, in small ordered cells, from structures that the learned potential PET-MAD proposed. Each functional has its own relaxations. Of the checks against measurements that bear on such cells, r²SCAN+rVV10 passed none and missed 1, as the members' records say. A doped cell is one arrangement in one shape of cell, either of which can decide the sign of a change."}], "members": [{"member": "n = 0", "note": "Its own record lists a doubt.", "r²SCAN+rVV10": 286.0, "PBEsol": 338.0, "LDA": 244.0}, {"member": "n = 1 in 16 formula units, Ti₁₄Al₂O₃₁", "note": "Its own record lists a doubt.", "r²SCAN+rVV10": 94.1, "PBEsol": 87.1, "LDA": 89.0}, {"member": "n = 1 in 8 formula units, Ti₆Al₂O₁₅", "note": "As the cell repeats, its added Al atoms form endless sheets of sites under 4.7 Å apart. Since the film keeps the shear of its dopants' order, lengths in its plane differ by up to 1.5% in r²SCAN+rVV10 from those of an unsheared film on that electrode, whose permittivity could differ by tens of percent. Its own record lists a doubt.", "r²SCAN+rVV10": 32.0, "PBEsol": 30.1, "LDA": 34.6}], "agreement": {"margin": 7.3, "all methods": {"on_each_member's_sign": {"agree": 3, "disagree": 0}, "on_each_pair's_order": {"agree": 3, "disagree": 0}}, "PBEsol against r²SCAN+rVV10": {"on_each_member's_sign": {"agree": 3, "disagree": 0}, "on_each_pair's_order": {"agree": 3, "disagree": 0}, "mean_difference": 14.4, "mean_absolute_difference_as_percent_of_the_mean_size": 14.8, "mean_absolute_difference_in_changes_between_members_as_percent_of_their_mean_size": 23.2}, "LDA against r²SCAN+rVV10": {"on_each_member's_sign": {"agree": 3, "disagree": 0}, "on_each_pair's_order": {"agree": 3, "disagree": 0}, "mean_difference": -14.8, "mean_absolute_difference_as_percent_of_the_mean_size": 12.1, "mean_absolute_difference_in_changes_between_members_as_percent_of_their_mean_size": 17.6}}}, {"quantity": "the gap, in eV", "methods_and_checks": [{"for": ["n = 0"], "about": "DFT in VASP at 0 K, in small ordered cells, from structures that the learned potential PET-MAD proposed. Each functional has its own relaxations, but for the hybrids and any G₀W₀, which are on the r²SCAN+rVV10 structures. Of the checks against measurements that bear on such cells, HSE06 passed 1 and missed none, as the members' records say."}, {"for": ["n = 1 in 16 formula units, Ti₁₄Al₂O₃₁", "n = 1 in 8 formula units, Ti₆Al₂O₁₅"], "about": "DFT in VASP at 0 K, in small ordered cells, from structures that the learned potential PET-MAD proposed. Each functional has its own relaxations, but for the hybrids and any G₀W₀, which are on the r²SCAN+rVV10 structures. Of the checks against measurements that bear on such cells, HSE06 passed 1 and missed none, as the members' records say. A doped cell is one arrangement in one shape of cell, either of which can decide the sign of a change."}], "members": [{"member": "n = 0", "note": "Its own record lists a doubt.", "r²SCAN+rVV10": 2.24, "PBEsol": 1.94, "LDA": 1.83, "HSE06": 3.44, "dielectric-dependent hybrid": 3.02}, {"member": "n = 1 in 16 formula units, Ti₁₄Al₂O₃₁", "note": "Its own record lists a doubt.", "r²SCAN+rVV10": 2.39, "PBEsol": 2.05, "LDA": 1.96, "HSE06": 3.58, "dielectric-dependent hybrid": 3.36}, {"member": "n = 1 in 8 formula units, Ti₆Al₂O₁₅", "note": "As the cell repeats, its added Al atoms form endless sheets of sites under 4.7 Å apart. Since the film keeps the shear of its dopants' order, lengths in its plane differ by up to 1.5% in r²SCAN+rVV10 from those of an unsheared film on that electrode, whose permittivity could differ by tens of percent. Its own record lists a doubt.", "r²SCAN+rVV10": 2.58, "PBEsol": 2.21, "LDA": 2.17, "HSE06": 3.85, "dielectric-dependent hybrid": 3.82}], "agreement": {"margin": 0.02, "all methods": {"on_each_member's_sign": {"agree": 3, "disagree": 0}, "on_each_pair's_order": {"agree": 3, "disagree": 0}}, "PBEsol against r²SCAN+rVV10": {"on_each_member's_sign": {"agree": 3, "disagree": 0}, "on_each_pair's_order": {"agree": 3, "disagree": 0}, "mean_difference": -0.337, "mean_absolute_difference_as_percent_of_the_mean_size": 14.0, "mean_absolute_difference_in_changes_between_members_as_percent_of_their_mean_size": 20.6}, "LDA against r²SCAN+rVV10": {"on_each_member's_sign": {"agree": 3, "disagree": 0}, "on_each_pair's_order": {"agree": 3, "disagree": 0}, "mean_difference": -0.417, "mean_absolute_difference_as_percent_of_the_mean_size": 17.3, "mean_absolute_difference_in_changes_between_members_as_percent_of_their_mean_size": 5.9}, "HSE06 against r²SCAN+rVV10": {"on_each_member's_sign": {"agree": 3, "disagree": 0}, "on_each_pair's_order": {"agree": 3, "disagree": 0}, "mean_difference": 1.22, "mean_absolute_difference_as_percent_of_the_mean_size": 50.8, "mean_absolute_difference_in_changes_between_members_as_percent_of_their_mean_size": 23.5}, "dielectric-dependent hybrid against r²SCAN+rVV10": {"on_each_member's_sign": {"agree": 3, "disagree": 0}, "on_each_pair's_order": {"agree": 3, "disagree": 0}, "mean_difference": 0.997, "mean_absolute_difference_as_percent_of_the_mean_size": 41.5, "mean_absolute_difference_in_changes_between_members_as_percent_of_their_mean_size": 135.3}}}]}